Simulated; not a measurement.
{"formula": "TlPbLaBr6", "space_group": "P-31c", "property": "spin–orbit splittings at the band edges", "method": {"name": "r²SCAN with spin–orbit coupling", "program": "dft", "known_error": "In our tests on 11 semiconductors with no atom heavier than tellurium, r²SCAN's split-off energies were typically 5% under the measured ones (in Carrier and Wei, arXiv:cond-mat/0403409), while its gaps are usually too narrow, and its spin splittings have had only one test against measurement (Sakano et al., arXiv:1205.3005)."}, "notes": ["The bands, and so the gap, were made self-consistent with spin–orbit coupling, with no atom moved.", "The crystal has an inversion, which with time reversal keeps every level twofold, so no band's spins are split.", "The ground state's gap with the coupling is from another run, whose band edges were sought in another way.", "The remaining notes are on the crystal's structure and ground state.", "Without spin–orbit coupling, the gap in r²SCAN+rVV10 of a halide of Tl or Pb is typically about 10% too narrow.", "With spin–orbit coupling a gap in r²SCAN+rVV10 is usually too narrow, so it needn't be nearer the real one than the gap without."], "structure": {"cell": {"a": 7.723, "c": 13.459}, "sites": [["Tl", "2b", 0, 0, 0], ["Pb", "2c", "1/3", "2/3", 0.25], ["La", "2d", "2/3", "1/3", 0.25], ["Br", "12i", 0.0072, 0.367, 0.6255]], "relaxed_in": "r²SCAN+rVV10", "starting_structure": "a calculated one from the Alexandria database"}, "values": {"r²SCAN_gap_without_the_coupling_eV": 3.59, "r²SCAN_gap_with_the_coupling_eV": 3.11, "valence_top_at": "Γ", "conduction_bottom_at": "Γ", "valence_spin_splitting_meV": 0, "valence_spin_splitting_coefficient_α_eV_Å": 0, "conduction_spin_splitting_meV": 0, "conduction_spin_splitting_coefficient_α_eV_Å": 0}, "ground_state": {"method": "r²SCAN+rVV10", "program": "dft", "energy_above_hull_meV_per_atom": 80, "magnetic_order": "none"}, "notes_on_the_results": {"notes": ["Without the coupling, the conduction edge at Γ has three levels within 69 meV. With it, the second pair of levels there lies 312 meV higher than the first, and the third 348 meV higher. The closest fit to one threefold level has a split-off energy of 326 meV. That doesn't count as a value, since they may be unrelated f levels of La.", "Without the coupling, the valence edge isn't a threefold level that lies clear of the other bands, so it gets no split-off energy."]}, "run_times": {"this_property": ["r²SCAN single point, 2 runs (18 atoms): 5 s (18 k-points) and 31 s (75 k-points) on 4 vCPUs.", "r²SCAN single point with band energies (18 atoms, 18 k-points, bands at 30 k-points): 15 s on 16 vCPUs (Intel Xeon).", "r²SCAN single point with band energies (18 atoms, 18 k-points, bands at 9 k-points): 32 s on 4 vCPUs (Intel Xeon).", "r²SCAN+SOC single point with band energies (18 atoms, 18 k-points, with a search for the band edges over many further k-points): 24 s on 16 vCPUs (Intel Xeon).", "Together these used 15 vCPU-minutes."]}}